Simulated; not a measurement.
{"formula": "FeTiF6", "space_group": "P-1", "property": "electronic permittivity and Born charges", "method": {"name": "HSE06 perturbation theory, with the ions held, on the structure from r²SCAN+U (U = 2.5 eV on Fe and 1.4 eV on Ti), in its magnetic order", "program": "dft", "known_error": "In our tests of HSE06 on 15 magnetic insulators, beside four in which it gave no value or didn't finish, the electronic permittivity was typically 6% from the measured one, and no crystal's mean error was much over 10%, except in two compounds of Eu, whose values were 20 and 51% too high."}, "notes": ["The indices and the reflectance, at normal incidence, hold well below the gap and above the vibrations, and the polarisability is by Clausius and Mossotti's relation. A single permittivity is a mean over directions, and the single index and the reflectance follow from the mean electronic permittivity. The principal indices are listed lowest first, and the birefringence is their spread.", "Tensors have x along a and y in the plane of a and b, and a Born tensor is that of the atom at its site's listed position, with a row for each direction of the field. An element's sites are numbered in the structure's order.", "The structure's stability wasn't tested in HSE06.", "The remaining notes are on the crystal's structure and ground state.", "In our tests on five chlorides and bromides, the gap in r²SCAN with a U was up to 1.5 eV too narrow. We have tested no fluoride, whose gap may be several eV too narrow.", "r²SCAN+U can choose the wrong magnetic order, or give one to a crystal that really has none.", "With a U, an order of the d orbitals can distort a crystal far more than it really does."], "values": {"electronic_permittivity": 2.51, "refractive_index": 1.59, "principal_refractive_indices": [1.548, 1.594, 1.614], "birefringence": 0.067, "reflectance_below_the_gap": 0.051, "electronic_polarisability_Å3_per_formula_unit": 8.62, "electronic_permittivity_tensor": [[2.47, 0.04, 0.06], [0.04, 2.52, -0.06], [0.06, -0.06, 2.55]], "born_charges_e": [{"site": "Fe", "mean": 2.55, "tensor": [[2.61, 0.2, -0.15], [-0.35, 2.38, 0.09], [-0.19, 0.02, 2.66]]}, {"site": "Ti", "mean": 4.83, "tensor": [[4.81, -0.38, 0.06], [0.44, 4.8, -0.03], [0.03, -0.12, 4.87]]}, {"site": "F1", "mean": -1.24, "tensor": [[-1.35, 0.54, 0.71], [0.55, -1.1, -0.55], [0.69, -0.54, -1.28]]}, {"site": "F2", "mean": -1.22, "tensor": [[-0.7, -0.16, 0.15], [-0.22, -1.75, 0.84], [0.19, 0.86, -1.22]]}, {"site": "F3", "mean": -1.22, "tensor": [[-1.66, -0.3, -0.81], [-0.37, -0.74, -0.33], [-0.81, -0.27, -1.27]]}]}, "structure": {"cell": {"a": 5.184, "b": 5.191, "c": 5.481, "alpha": 90.61, "beta": 118.04, "gamma": 119.42}, "sites": [["Fe", "1a", 0, 0, 0], ["Ti", "1g", 0, 0.5, 0.5], ["F", "2i", 0.1026, 0.8451, 0.7399], ["F", "2i", 0.1081, 0.7374, 0.267], ["F", "2i", 0.471, 0.6286, 0.7366]], "relaxed_in": "r²SCAN+U (U = 2.5 eV on Fe and 1.4 eV on Ti)", "starting_structure": "a calculated one, made by putting other elements into a structure from the Materials Project or the Crystallography Open Database and relaxing it with the learned potential PET-OMat"}, "ground_state": {"method": "r²SCAN+U", "program": "dft", "energy_above_hull_meV_per_atom": 0, "magnetic_order": "antiferromagnetic"}, "notes_on_the_results": {"notes": ["The remaining notes are on the crystal's structure and ground state.", "The crystal's relaxation began in space group R-3 with 8 atoms in the primitive cell, and didn't keep that symmetry."]}, "run_times": {"this_property": ["HSE06 single point (16 atoms, 24 k-points, spin-polarised): 9.8 min on 16 vCPUs (AMD EPYC).", "HSE06 DFPT permittivity and Born charges with their ground state (16 atoms, 24 k-points, further k-points of its own for the field's response, spin-polarised): 5.0 min on 32 vCPUs (AMD EPYC).", "Together these used 5.3 vCPU-hours."]}}